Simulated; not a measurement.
{"formula": "ZnNi2O4", "space_group": "I4_1/a", "property": "Raman spectrum", "method": {"name": "harmonic modes at Γ, from force constants by displacements in r²SCAN+U", "program": "The DFT code, with our own scripts for the modes and their symmetries", "known_error": "In our tests on 11 magnets with a gap, ten of them with a U, half of 62 measured Raman lines were met within 1.2%, and nine in ten within 3.8%."}, "notes": ["Only a few kinds of bond are examined in naming a mode's motion, so it may also stretch others.", "Scattering by magnons is left out.", "The remaining notes are on the crystal's structure and ground state.", "In our tests on oxides, the gap in r²SCAN with a U missed measured ones by 0.5 eV on average, and was about as often too wide as too narrow.", "r²SCAN+U can choose the wrong magnetic order, or give one to a crystal that really has none."], "structure": {"origin_choice": 2, "cell": {"a": 5.861, "c": 8.013}, "sites": [["Zn", "4a", 0, 0.25, 0.125], ["Ni", "8d", 0, 0, 0.5], ["O", "16f", 0.0225, 0.0224, 0.7356]], "relaxed_in": "r²SCAN+U (U = 2.4 eV on Ni)", "starting_structure": "a calculated one from the Materials Project"}, "values": {"lines_allowed_by_symmetry": 11, "strongest_line_cm-1": null, "strongest_line_percent_of_area": null, "strongest_line_efficiency_1e-9_per_cm_per_sr": null, "total_efficiency_1e-9_per_cm_per_sr": null, "lines": [{"frequency_cm-1": 170, "symmetry": "Eg", "kinetic_energy_and_motion": "Zn 90%"}, {"frequency_cm-1": 173, "symmetry": "Bg", "kinetic_energy_and_motion": "Zn 93%"}, {"frequency_cm-1": 312, "symmetry": "Ag", "kinetic_energy_and_motion": "O 100%; stretches Ni–O"}, {"frequency_cm-1": 324, "symmetry": "Eg", "kinetic_energy_and_motion": "O 97%; stretches Ni–O"}, {"frequency_cm-1": 373, "symmetry": "Bg", "kinetic_energy_and_motion": "O 99%; stretches Ni–O"}, {"frequency_cm-1": 412, "symmetry": "Ag", "kinetic_energy_and_motion": "O 100%; stretches Ni–O"}, {"frequency_cm-1": 446, "symmetry": "Eg", "kinetic_energy_and_motion": "O 95%; stretches Ni–O"}, {"frequency_cm-1": 464, "symmetry": "Bg", "kinetic_energy_and_motion": "O 95%"}, {"frequency_cm-1": 560, "symmetry": "Bg", "kinetic_energy_and_motion": "O 99%; stretches Ni–O"}, {"frequency_cm-1": 577, "symmetry": "Eg", "kinetic_energy_and_motion": "O 98%"}, {"frequency_cm-1": 658, "symmetry": "Ag", "kinetic_energy_and_motion": "O 100%; stretches Zn–O and Ni–O"}], "optical_modes_by_where_symmetry_allows_them": {"Raman": "3Ag + 4Bg + 4Eg", "infrared": "6Au + 6Eu", "neither Raman nor infrared": "6Bu"}}, "ground_state": {"method": "r²SCAN+U", "program": "dft", "energy_above_hull_meV_per_atom": 0, "magnetic_order": "ferromagnetic"}, "notes_on_the_results": {"notes": ["The lines' areas aren't calculated. The DFT code gives a magnet's only in a GGA, and in PBEsol without a U this one has no gap, or almost none.", "A separate calculation of its harmonic spectrum, by frozen waves, found no imaginary mode at its own wavevectors."]}, "run_times": {"this_property": ["r²SCAN+U finite-difference Γ-point phonons with their ground state (14 atoms, 7×7×7 k-mesh, spin-polarised): 5.1 min on 16 vCPUs (AMD EPYC).", "PBEsol single point (14 atoms, 4×4×4 k-mesh, spin-polarised): 8 s on 4 vCPUs (AMD EPYC).", "Together these used 82 vCPU-minutes."]}}